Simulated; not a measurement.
{"formula": "Sr2YUO6", "space_group": "P2_1/c", "property": "effective masses", "method": {"name": "r²SCAN+U without spin–orbit coupling or phonons, as the bare bands' conductivity masses, averaged over each edge's carriers at 300 K", "program": "The DFT code and BoltzTraP2 26.3.1"}, "notes": ["A carrier's mass is the harmonic mean over directions.", "The distance to the next band is the least at one k-point, among the states within 0.1 eV of the edge.", "A density-of-states mass is that of one band with both spins which would hold as many carriers.", "The moments are held in their order, which a real crystal may have lost at 300 K. Another order, even of nearly the same energy, can halve or double a heavy mass.", "Values are capped at 50 mₑ. A heavier mass is only rough, and the interpolation's noise can make it far too light.", "These masses can depend strongly on the U, and with the same U two codes differed by a quarter in one of our tests. Real carriers in such a crystal may hop as small polarons, which are left out.", "In reality an actinide's 5f bands are much changed by spin–orbit coupling and by correlation, which are left out, so the figures for any edge that is made of them are only a rough guide.", "Coordinates of k are in the reciprocal axes of the conventional cell.", "The remaining notes are on the crystal's structure and ground state.", "The ground state's moments on uranium are the spins alone, without the orbital moments that spin–orbit coupling brings. The real moments on uranium, and their order, may be quite different, or they may vanish.", "In our tests on UO₂, CeO₂ and CeF₃, the gap in r²SCAN+U was about 1 to 3 eV too narrow (against the measured gaps in Chen and Kaltsoyannis, J. Phys. Chem. C 126, 11426, 2022; Lukens et al., Chemical Science, 2023; and Itoh et al., Journal of Luminescence, 2009).", "With spin–orbit coupling a gap in r²SCAN+U is usually too narrow, so it needn't be nearer the real one than the gap without.", "r²SCAN+U can choose the wrong magnetic order, or give one to a crystal that really has none."], "caution": "Some of these results are doubtful; see the notes after them.", "values": {"electron_mass_mₑ": 2.2, "electron_masses_by_direction_mₑ": {"at 8° from the normal to the ab plane": 1.8, "along b": 2.3, "at 8° from a": 2.6}, "electron_density_of_states_mass_mₑ": 2.1, "effective_density_of_conduction_states_at_300_K_per_cm3": 7.8e+19, "conduction_bottom_at": "zone-boundary point k = (0.5, 0, −1)", "distance_to_the_next_conduction_band_of_its_spin_eV": 0.0, "distance_to_the_conduction_bottom_of_the_other_spin_eV": 0.17, "hole_mass_mₑ": "over 50", "hole_masses_by_direction_mₑ": {"at 2° from the normal to the bc plane": "over 50", "across that direction": "over 50"}, "hole_density_of_states_mass_mₑ": 29, "effective_density_of_valence_states_at_300_K_per_cm3": 4e+21, "valence_top_at": "Γ", "distance_to_the_next_valence_band_of_its_spin_eV": 0.0, "distance_to_the_valence_top_of_the_other_spin_eV": 1.34}, "structure": {"cell": {"a": 5.951, "b": 6.084, "c": 10.366, "beta": 125.07}, "sites": [["Sr", "4e", 0.2609, 0.0444, 0.7493], ["Y", "2a", 0, 0, 0], ["U", "2d", 0.5, 0, 0.5], ["O", "4e", 0.1564, 0.038, 0.2564], ["O", "4e", 0.2606, 0.6978, 0.0511], ["O", "4e", 0.3589, 0.2106, 0.0557]], "relaxed_in": "r²SCAN+U (U = 1 eV on uranium)", "starting_structure": "a calculated one from the Alexandria database"}, "ground_state": {"method": "r²SCAN+U", "program": "dft", "energy_above_hull_meV_per_atom": 0, "magnetic_order": "ferromagnetic", "kind_of_order_is_decided_in_this_method": false}, "notes_on_the_results": {"notes": ["The valence band comes within 0.02 eV of its top at the zone-boundary point k = (0.5, 0, −1) too.", "Holes, whose edge lies at Γ: 210 mₑ at 2° from the normal to the bc plane and 730 across that direction, with a harmonic mean of 400. Their band comes within 0.02 eV of that edge at the zone-boundary point k = (0.5, 0, −1), where the gap counts as direct. Their density-of-states mass, that of one band with both spins which would hold as many carriers as all their valleys do, is 29.4 mₑ. At the edge's own wavevector, the next band of its spin lies 0.01 eV lower. Among the states within 0.1 eV of the edge, that vertical distance falls to zero. The other spin's edge lies about 1.34 eV lower.", "HSE06 puts the conduction bottom at zone-boundary point k = (0, 0.5, 0.5), so the electrons' masses may differ from these.", "HSE06 puts the valence top at zone-boundary point k = (0, 0.5, 0.5), so the holes' masses may differ from these.", "The remaining notes are on the crystal's structure and ground state.", "The magnetic order is undecided, since the lowest states are too close to rank with confidence.", "The gap depends on the order: in r²SCAN+U and on the same k-points, another state, with opposed spins and no net moment, has a gap that is 0.12 eV wider."], "on_the_method": {"known_error": "We have no test on magnets or on bands as narrow as its holes', whose masses depend strongly on the functional and the U, and whose real carriers often hop as small polarons."}}, "run_times": {"this_property": ["r²SCAN+U single point with band energies, 5 runs (20 atoms, 144 k-points, spin-polarised): from 1.7 min (bands at 63 k-points) to 4.8 min (bands at 320 k-points) on 16 vCPUs (Intel Xeon), summing to 15 min.", "BoltzTraP2, band interpolation and Boltzmann transport (20 atoms, 20 bands, 573 irreducible k-points): 8 s on 4 vCPUs (Intel Xeon).", "Together these used 4.1 vCPU-hours."]}}